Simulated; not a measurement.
{"material": "amorphous Hf₀.₇La₀.₃O₁.₅₉N₀.₁₈ on GaN", "family": "amorphous insulators on GaN and silicon carbide", "design": {"channel": "GaN", "host": "Hf", "guest": "La", "share": 0.3, "nitrogen": 0.1}, "what": "one periodic stack of partly crystallised Hf₀.₇La₀.₃O₁.₅₉N₀.₁₈ and GaN(0001), with two interfaces", "formula": "Ga120Hf26La11H18N127O67", "method": "Quenched from the melt with the learned potential PET-MAD, and partly relaxed in r²SCAN with the channel's inner planes held. The barriers use this stack's line-up, HSE06 edges for the channel, and dielectric-dependent PBE0 edges for the vibrating glass. The channel is two mirrored halves, whose backs are capped with hydrogen and face each other across a gap.", "check_against_measurements": {"summary": "Barriers for holes were compared with 18 photoemission values from three groups, mostly of simple oxides on GaN. A change of insulator within one group's values was 0.63 eV off, against 1.03 eV for predicting no change, but among the metal oxides alone it was hardly better than predicting no change. Barriers for electrons failed the same check (1.6 eV off, no better than no change), and oxynitrides, the interface's own dipole and the other properties are unchecked.", "properties": {"barrier for holes": {"bar": "missed, with an error in a change of 0.63 eV, where 0.5 was allowed and predicting no change gives 1.03", "least_change_taken_as_resolved": "0.65 eV"}}, "failed": {"barrier for electrons": "an error in a change of 1.63 eV, against a bar of 0.50 and 1.60 for predicting no change"}}, "known_limit": "Against 12 measured cases on GaN and SiC, ten of this method's conduction edges were within about 0.8 eV, as often high as low. MgO's was about 3 eV too low, and that of an oxide of Al and Ti 1.5 eV too high. So a change in the barrier for electrons between insulators was no better than predicting none.", "caveats": ["By our own rule, a cell is partly crystallised if its cations' strongest Bragg peak is over half a perfect crystal's. Glassy ones have 0.15 to 0.4 of it, and some lie between.", "The hybrid's gaps of these glasses can miss those of real films by about 2 eV either way. Silica's is 9.9 eV against a measured 8.9 (Afanas'ev and Stesmans, 2000), and MgO's barriers on GaN are 2.3 eV for holes and 0.1 for electrons, against a measured 1.2 and 2.8 (Supardan and colleagues, 2019)."], "against_photoemission": "This very pair wasn't compared. In the check's HfO₂ on GaN, the barrier for holes is 0.31 eV above the median of 2 series of measurements (whose values span 1.3 eV). Nitrogen moves the valence edge, and this design may miss by another amount.", "quench_ps": 13.8, "partly_crystallised": true, "strongest_bragg_peak_of_the_cations": 0.537, "barriers_ev": {"electrons": 1.489, "holes": 0.451}, "r2scan_gap_at_one_k_point_ev": 2.385, "largest_force_left_ev_angstrom": 0.097, "structure_from_learned_potential": {"lattice_angstrom": [[9.567, 5.524, 0.0], [-9.567, 5.524, 0.0], [0.0, 0.0, 45.362]], "sites_fractional": [["Ga", 0.0017, 0.5021, 0.6203], ["Ga", 0.1644, 0.8317, 0.6153], ["Ga", 0.9972, 0.9991, 0.6208], ["Ga", 0.1631, 0.3341, 0.6182], ["Ga", 0.3325, 0.6684, 0.6185], ["Ga", 0.329, 0.1673, 0.6163], ["Ga", 0.5007, 0.5095, 0.617], ["Ga", 0.672, 0.8371, 0.6191], ["Ga", 0.4986, 0.9995, 0.6164], ["Ga", 0.6669, 0.339, 0.6204], ["Ga", 0.8392, 0.6697, 0.6176], ["Ga", 0.8321, 0.1688, 0.6169], ["N", 0.1668, 0.6658, 0.6037], ["N", 0.3324, 0.0022, 0.6037], ["N", 0.1622, 0.1662, 0.605], ["N", 0.3307, 0.5013, 0.6041], ["N", 0.5011, 0.8334, 0.6047], ["N", 0.4981, 0.337, 0.6055], ["N", 0.671, 0.6691, 0.6039], ["N", 0.8352, 0.0034, 0.6042], ["N", 0.6638, 0.1705, 0.6044], ["N", 0.8345, 0.4997, 0.6051], ["N", 0.0018, 0.8389, 0.6034], ["N", 0.9981, 0.3363, 0.6042], ["Ga", 0.1665, 0.6656, 0.561], ["Ga", 0.3334, 0.0004, 0.5605], ["Ga", 0.1648, 0.1661, 0.5615], ["Ga", 0.3326, 0.5001, 0.5611], ["Ga", 0.5005, 0.8328, 0.5613], ["Ga", 0.5007, 0.3343, 0.5615], ["Ga", 0.6676, 0.6672, 0.5611], ["Ga", 0.8339, 0.0001, 0.5614], ["Ga", 0.6666, 0.1678, 0.5613], ["Ga", 0.8339, 0.4997, 0.5618], ["Ga", 0.9998, 0.8347, 0.5608], ["Ga", 0.9997, 0.3343, 0.5613], ["N", 0.0, 0.5, 0.5472], ["N", 0.1667, 0.8333, 0.5472], ["N", 0.0, 0.0, 0.5472], ["N", 0.1667, 0.3333, 0.5472], ["N", 0.3333, 0.6667, 0.5472], ["N", 0.3333, 0.1667, 0.5472], ["N", 0.5, 0.5, 0.5472], ["N", 0.6667, 0.8333, 0.5472], ["N", 0.5, 0.0, 0.5472], ["N", 0.6667, 0.3333, 0.5472], ["N", 0.8333, 0.6667, 0.5472], ["N", 0.8333, 0.1667, 0.5472], ["Ga", 0.0, 0.5, 0.504], ["Ga", 0.1667, 0.8333, 0.504], ["Ga", 0.0, 0.0, 0.504], ["Ga", 0.1667, 0.3333, 0.504], ["Ga", 0.3333, 0.6667, 0.504], ["Ga", 0.3333, 0.1667, 0.504], ["Ga", 0.5, 0.5, 0.504], ["Ga", 0.6667, 0.8333, 0.504], ["Ga", 0.5, 0.0, 0.504], ["Ga", 0.6667, 0.3333, 0.504], ["Ga", 0.8333, 0.6667, 0.504], ["Ga", 0.8333, 0.1667, 0.504], ["N", 0.1667, 0.6667, 0.4899], ["N", 0.3333, 1.0, 0.4899], ["N", 0.1667, 0.1667, 0.4899], ["N", 0.3333, 0.5, 0.4899], ["N", 0.5, 0.8333, 0.4899], ["N", 0.5, 0.3333, 0.4899], ["N", 0.6667, 0.6667, 0.4899], ["N", 0.8333, 1.0, 0.4899], ["N", 0.6667, 0.1667, 0.4899], ["N", 0.8333, 0.5, 0.4899], ["N", 0.0, 0.8333, 0.4899], ["N", 1.0, 0.3333, 0.4899], ["Ga", 0.1667, 0.6667, 0.4468], ["Ga", 0.3333, 1.0, 0.4468], ["Ga", 0.1667, 0.1667, 0.4468], ["Ga", 0.3333, 0.5, 0.4468], ["Ga", 0.5, 0.8333, 0.4468], ["Ga", 0.5, 0.3333, 0.4468], ["Ga", 0.6667, 0.6667, 0.4468], ["Ga", 0.8333, 1.0, 0.4468], ["Ga", 0.6667, 0.1667, 0.4468], ["Ga", 0.8333, 0.5, 0.4468], ["Ga", 0.0, 0.8333, 0.4468], ["Ga", 1.0, 0.3333, 0.4468], ["N", 0.0, 0.5, 0.4327], ["N", 0.1667, 0.8333, 0.4327], ["N", 0.0, 0.0, 0.4327], ["N", 0.1667, 0.3333, 0.4327], ["N", 0.3333, 0.6667, 0.4327], ["N", 0.3333, 0.1667, 0.4327], ["N", 0.5, 0.5, 0.4327], ["N", 0.6667, 0.8333, 0.4327], ["N", 0.5, 0.0, 0.4327], ["N", 0.6667, 0.3333, 0.4327], ["N", 0.8333, 0.6667, 0.4327], ["N", 0.8333, 0.1667, 0.4327], ["Ga", 0.0, 0.5, 0.3895], ["Ga", 0.1667, 0.8333, 0.3895], ["Ga", 0.0, 0.0, 0.3895], ["Ga", 0.1667, 0.3333, 0.3895], ["Ga", 0.3333, 0.6667, 0.3895], ["Ga", 0.3333, 0.1667, 0.3895], ["Ga", 0.5, 0.5, 0.3895], ["Ga", 0.6667, 0.8333, 0.3895], ["Ga", 0.5, 0.0, 0.3895], ["Ga", 0.6667, 0.3333, 0.3895], ["Ga", 0.8333, 0.6667, 0.3895], ["Ga", 0.8333, 0.1667, 0.3895], ["N", 0.1667, 0.6667, 0.3754], ["N", 0.3333, 1.0, 0.3754], ["N", 0.1667, 0.1667, 0.3754], ["N", 0.3333, 0.5, 0.3754], ["N", 0.5, 0.8333, 0.3754], ["N", 0.5, 0.3333, 0.3754], ["N", 0.6667, 0.6667, 0.3754], ["N", 0.8333, 1.0, 0.3754], ["N", 0.6667, 0.1667, 0.3754], ["N", 0.8333, 0.5, 0.3754], ["N", 0.0, 0.8333, 0.3754], ["N", 1.0, 0.3333, 0.3754], ["H", 0.3333, 1.0, 0.3529], ["H", 0.1667, 0.1667, 0.3529], ["H", 0.3333, 0.5, 0.3529], ["H", 0.5, 0.8333, 0.3529], ["H", 0.6667, 0.6667, 0.3529], ["H", 0.6667, 0.1667, 0.3529], ["H", 0.8333, 0.5, 0.3529], ["H", 0.0, 0.8333, 0.3529], ["H", 1.0, 0.3333, 0.3529], ["Ga", 0.0038, 0.5034, 0.0017], ["Ga", 0.1651, 0.8334, 0.002], ["Ga", 0.001, 0.9971, 0.9975], ["Ga", 0.1657, 0.3357, 0.0016], ["Ga", 0.3357, 0.6723, 0.9997], ["Ga", 0.3328, 0.1669, 0.9993], ["Ga", 0.4976, 0.493, 0.9987], ["Ga", 0.6663, 0.8426, 0.9991], ["Ga", 0.4963, 0.0045, 0.9997], ["Ga", 0.6702, 0.3369, 0.0017], ["Ga", 0.8296, 0.6661, 0.0012], ["Ga", 0.8341, 0.1735, 0.9993], ["N", 0.1695, 0.6687, 0.0149], ["N", 0.3299, 0.0016, 0.0147], ["N", 0.1646, 0.1661, 0.0129], ["N", 0.3362, 0.5039, 0.0131], ["N", 0.4997, 0.8377, 0.014], ["N", 0.5001, 0.3319, 0.0146], ["N", 0.661, 0.669, 0.0124], ["N", 0.8374, 0.0053, 0.0121], ["N", 0.6663, 0.1679, 0.0144], ["N", 0.8365, 0.5036, 0.0149], ["N", 0.9975, 0.8331, 0.0145], ["N", 0.9989, 0.3344, 0.0149], ["Ga", 0.1674, 0.667, 0.0578], ["Ga", 0.3334, 0.0008, 0.0574], ["Ga", 0.1663, 0.1658, 0.0566], ["Ga", 0.3345, 0.5011, 0.0569], ["Ga", 0.5, 0.8339, 0.0571], ["Ga", 0.4998, 0.3331, 0.0574], ["Ga", 0.6653, 0.6671, 0.0566], ["Ga", 0.8346, 0.001, 0.0564], ["Ga", 0.6666, 0.1664, 0.0573], ["Ga", 0.8338, 0.5004, 0.0578], ["Ga", 0.9997, 0.8338, 0.0574], ["Ga", 0.9994, 0.3329, 0.0577], ["N", 0.0, 0.5, 0.0714], ["N", 0.1667, 0.8333, 0.0714], ["N", 0.0, 0.0, 0.0714], ["N", 0.1667, 0.3333, 0.0714], ["N", 0.3333, 0.6667, 0.0714], ["N", 0.3333, 0.1667, 0.0714], ["N", 0.5, 0.5, 0.0714], ["N", 0.6667, 0.8333, 0.0714], ["N", 0.5, 0.0, 0.0714], ["N", 0.6667, 0.3333, 0.0714], ["N", 0.8333, 0.6667, 0.0714], ["N", 0.8333, 0.1667, 0.0714], ["Ga", 0.0, 0.5, 0.1145], ["Ga", 0.1667, 0.8333, 0.1145], ["Ga", 0.0, 0.0, 0.1145], ["Ga", 0.1667, 0.3333, 0.1145], ["Ga", 0.3333, 0.6667, 0.1145], ["Ga", 0.3333, 0.1667, 0.1145], ["Ga", 0.5, 0.5, 0.1145], ["Ga", 0.6667, 0.8333, 0.1145], ["Ga", 0.5, 0.0, 0.1145], ["Ga", 0.6667, 0.3333, 0.1145], ["Ga", 0.8333, 0.6667, 0.1145], ["Ga", 0.8333, 0.1667, 0.1145], ["N", 0.1667, 0.6667, 0.1286], ["N", 0.3333, 1.0, 0.1286], ["N", 0.1667, 0.1667, 0.1286], ["N", 0.3333, 0.5, 0.1286], ["N", 0.5, 0.8333, 0.1286], ["N", 0.5, 0.3333, 0.1286], ["N", 0.6667, 0.6667, 0.1286], ["N", 0.8333, 1.0, 0.1286], ["N", 0.6667, 0.1667, 0.1286], ["N", 0.8333, 0.5, 0.1286], ["N", 0.0, 0.8333, 0.1286], ["N", 1.0, 0.3333, 0.1286], ["Ga", 0.1667, 0.6667, 0.1718], ["Ga", 0.3333, 1.0, 0.1718], ["Ga", 0.1667, 0.1667, 0.1718], ["Ga", 0.3333, 0.5, 0.1718], ["Ga", 0.5, 0.8333, 0.1718], ["Ga", 0.5, 0.3333, 0.1718], ["Ga", 0.6667, 0.6667, 0.1718], ["Ga", 0.8333, 1.0, 0.1718], ["Ga", 0.6667, 0.1667, 0.1718], ["Ga", 0.8333, 0.5, 0.1718], ["Ga", 0.0, 0.8333, 0.1718], ["Ga", 1.0, 0.3333, 0.1718], ["N", 0.0, 0.5, 0.1859], ["N", 0.1667, 0.8333, 0.1859], ["N", 0.0, 0.0, 0.1859], ["N", 0.1667, 0.3333, 0.1859], ["N", 0.3333, 0.6667, 0.1859], ["N", 0.3333, 0.1667, 0.1859], ["N", 0.5, 0.5, 0.1859], ["N", 0.6667, 0.8333, 0.1859], ["N", 0.5, 0.0, 0.1859], ["N", 0.6667, 0.3333, 0.1859], ["N", 0.8333, 0.6667, 0.1859], ["N", 0.8333, 0.1667, 0.1859], ["Ga", 0.0, 0.5, 0.229], ["Ga", 0.1667, 0.8333, 0.229], ["Ga", 0.0, 0.0, 0.229], ["Ga", 0.1667, 0.3333, 0.229], ["Ga", 0.3333, 0.6667, 0.229], ["Ga", 0.3333, 0.1667, 0.229], ["Ga", 0.5, 0.5, 0.229], ["Ga", 0.6667, 0.8333, 0.229], ["Ga", 0.5, 0.0, 0.229], ["Ga", 0.6667, 0.3333, 0.229], ["Ga", 0.8333, 0.6667, 0.229], ["Ga", 0.8333, 0.1667, 0.229], ["N", 0.1667, 0.6667, 0.2431], ["N", 0.3333, 1.0, 0.2431], ["N", 0.1667, 0.1667, 0.2431], ["N", 0.3333, 0.5, 0.2431], ["N", 0.5, 0.8333, 0.2431], ["N", 0.5, 0.3333, 0.2431], ["N", 0.6667, 0.6667, 0.2431], ["N", 0.8333, 1.0, 0.2431], ["N", 0.6667, 0.1667, 0.2431], ["N", 0.8333, 0.5, 0.2431], ["N", 0.0, 0.8333, 0.2431], ["N", 1.0, 0.3333, 0.2431], ["H", 0.3333, 1.0, 0.2656], ["H", 0.1667, 0.1667, 0.2656], ["H", 0.3333, 0.5, 0.2656], ["H", 0.5, 0.8333, 0.2656], ["H", 0.6667, 0.6667, 0.2656], ["H", 0.6667, 0.1667, 0.2656], ["H", 0.8333, 0.5, 0.2656], ["H", 0.0, 0.8333, 0.2656], ["H", 1.0, 0.3333, 0.2656], ["O", 0.2705, 0.823, 0.8501], ["Hf", 0.6441, 0.1225, 0.8719], ["O", 0.8135, 0.1679, 0.6575], ["O", 0.2428, 0.4909, 0.7733], ["La", 0.557, 0.3107, 0.8076], ["O", 0.4595, 0.3806, 0.7173], ["O", 0.3272, 0.6848, 0.9573], ["O", 0.5412, 0.8571, 0.718], ["O", 0.0339, 0.5242, 0.6611], ["O", 0.7258, 0.825, 0.8235], ["O", 0.0782, 0.3276, 0.8224], ["Hf", 0.6971, 0.8564, 0.7444], ["O", 0.0493, 0.9099, 0.7742], ["N", 0.5285, 0.8059, 0.7814], ["La", 0.1572, 0.1898, 0.9278], ["Hf", 0.9812, 0.303, 0.8632], ["O", 0.8875, 0.6893, 0.657], ["O", 0.253, 0.6782, 0.903], ["O", 0.4915, 0.5143, 0.6586], ["Hf", 0.7665, 0.4952, 0.8737], ["O", 0.3577, 0.5673, 0.7142], ["O", 0.5468, 0.7078, 0.8853], ["O", 0.1181, 0.5947, 0.7134], ["Hf", 0.6574, 0.0336, 0.9366], ["O", 0.5868, 0.0858, 0.7945], ["O", 0.8092, 0.1225, 0.8412], ["Hf", 0.4791, 0.3471, 0.6764], ["Hf", 0.2211, 0.9973, 0.7533], ["O", 0.7778, 0.5141, 0.7884], ["O", 0.3886, 0.6018, 0.8317], ["La", 0.9587, 0.1489, 0.6938], ["O", 0.0067, 0.3697, 0.9086], ["Hf", 0.3141, 0.3943, 0.744], ["Hf", 0.3806, 0.9116, 0.8082], ["O", 0.6354, 0.5065, 0.8423], ["Hf", 0.1863, 0.504, 0.9336], ["O", 0.166, 0.3507, 0.9611], ["O", 0.4813, 0.479, 0.7758], ["La", 0.6973, 0.5203, 0.7428], ["Hf", 0.088, 0.679, 0.8784], ["N", 0.482, 0.0043, 0.9585], ["La", 0.3088, 0.7147, 0.7461], ["O", 0.1566, 0.8187, 0.9608], ["Hf", 0.8556, 0.3866, 0.9336], ["O", 0.1594, 0.8642, 0.904], ["O", 0.1004, 0.5236, 0.8545], ["Hf", 0.5561, 0.6602, 0.8007], ["N", 0.6479, 0.3351, 0.6629], ["O", 0.48, 0.11, 0.708], ["O", 0.5058, 0.4643, 0.9579], ["Hf", 0.3142, 0.9941, 0.6802], ["O", 0.3362, 0.6548, 0.6602], ["O", 0.1425, 0.3313, 0.6584], ["O", 0.8856, 0.6747, 0.7121], ["La", 0.629, 0.6717, 0.9316], ["Hf", 0.8315, 0.8025, 0.684], ["Hf", 0.3242, 0.8551, 0.9351], ["O", 0.7684, 0.0668, 0.8977], ["O", 0.9302, 0.6568, 0.8525], ["Hf", 0.5149, 0.3033, 0.9347], ["N", 0.9217, 0.5732, 0.9083], ["O", 0.6589, 0.2368, 0.9118], ["O", 0.3617, 0.2252, 0.901], ["La", 0.1289, 0.1477, 0.8069], ["O", 0.7238, 0.7245, 0.7704], ["O", 0.7891, 0.0371, 0.7682], ["Hf", 0.6535, 0.1659, 0.6787], ["O", 0.2412, 0.1904, 0.7561], ["La", 0.4204, 0.4399, 0.8697], ["O", 0.5367, 0.9269, 0.8408], ["Hf", 0.1821, 0.4914, 0.6854], ["O", 0.0179, 0.497, 0.9608], ["O", 0.59, 0.2741, 0.7569], ["O", 0.8685, 0.9411, 0.718], ["La", 0.9031, 0.7369, 0.8061], ["Hf", 0.6961, 0.9882, 0.8072], ["O", 0.0163, 0.976, 0.9561], ["O", 0.4874, 0.0005, 0.6579], ["O", 0.8235, 0.6724, 0.9606], ["Hf", 0.4262, 0.7844, 0.8737], ["O", 0.1819, 0.828, 0.6559], ["Hf", 0.9844, 0.7928, 0.9356], ["O", 0.2224, 0.7143, 0.7953], ["O", 0.0544, 0.1783, 0.8766], ["O", 0.0413, 0.9646, 0.8389], ["O", 0.7437, 0.1694, 0.7171], ["O", 0.3794, 0.9494, 0.7597], ["La", 0.2759, 0.0514, 0.8632], ["O", 0.8014, 0.3367, 0.8625], ["O", 0.1389, 0.3351, 0.7173], ["O", 0.6507, 0.689, 0.712], ["Hf", 0.0422, 0.6918, 0.6883], ["O", 0.983, 0.9848, 0.6618], ["N", 0.6834, 0.82, 0.6595], ["La", 0.854, 0.9395, 0.8697], ["O", 0.6903, 0.3603, 0.9608], ["O", 0.3005, 0.033, 0.8048], ["Hf", 0.2011, 0.5357, 0.8143], ["O", 0.6125, 0.4685, 0.9033], ["O", 0.512, 0.1643, 0.8506], ["Hf", 0.5169, 0.7138, 0.6853], ["O", 0.2903, 0.4405, 0.9094], ["O", 0.3219, 0.1628, 0.6598], ["O", 0.3299, 0.2661, 0.8332], ["N", 0.182, 0.8897, 0.7135], ["O", 0.3397, 0.1811, 0.9585], ["N", 0.4865, 0.9477, 0.9006], ["Hf", 0.586, 0.1058, 0.7477], ["O", 0.8532, 0.8039, 0.9069], ["O", 0.8196, 0.1949, 0.958], ["O", 0.6657, 0.8755, 0.9575]]}, "structure_after_r2scan": {"lattice_angstrom": [[9.567, 5.524, 0.0], [-9.567, 5.524, 0.0], [0.0, 0.0, 45.362]], "sites_fractional": [["Ga", 0.0026, 0.4994, 0.6205], ["Ga", 0.165, 0.8291, 0.616], ["Ga", 0.9972, 0.9959, 0.621], ["Ga", 0.1629, 0.3309, 0.6185], ["Ga", 0.3325, 0.6651, 0.6187], ["Ga", 0.3289, 0.1634, 0.617], ["Ga", 0.5008, 0.5064, 0.6172], ["Ga", 0.6726, 0.8337, 0.6196], ["Ga", 0.4991, 0.996, 0.6167], ["Ga", 0.6681, 0.336, 0.6207], ["Ga", 0.8397, 0.6668, 0.6181], ["Ga", 0.8328, 0.166, 0.6168], ["N", 0.1674, 0.6637, 0.6039], ["N", 0.3331, 0.9995, 0.6039], ["N", 0.1629, 0.1634, 0.6052], ["N", 0.3307, 0.4984, 0.6042], ["N", 0.5014, 0.83, 0.6047], ["N", 0.4981, 0.3337, 0.6056], ["N", 0.6714, 0.6658, 0.604], ["N", 0.8357, 0.0004, 0.6042], ["N", 0.6642, 0.1674, 0.6044], ["N", 0.8355, 0.4974, 0.6052], ["N", 0.0024, 0.836, 0.6036], ["N", 0.9988, 0.3339, 0.6042], ["Ga", 0.1666, 0.6654, 0.5612], ["Ga", 0.3334, 0.0, 0.5608], ["Ga", 0.165, 0.1657, 0.5617], ["Ga", 0.3326, 0.4998, 0.5613], ["Ga", 0.5004, 0.8323, 0.5615], ["Ga", 0.5004, 0.3337, 0.5618], ["Ga", 0.6679, 0.667, 0.5613], ["Ga", 0.834, 0.9997, 0.5616], ["Ga", 0.6666, 0.1675, 0.5614], ["Ga", 0.8339, 0.4995, 0.562], ["Ga", 0.9999, 0.8344, 0.5611], ["Ga", 0.9999, 0.3342, 0.5614], ["N", 0.0, 0.5, 0.5472], ["N", 0.1667, 0.8333, 0.5472], ["N", 0.0, 0.0, 0.5472], ["N", 0.1667, 0.3333, 0.5472], ["N", 0.3333, 0.6667, 0.5472], ["N", 0.3333, 0.1667, 0.5472], ["N", 0.5, 0.5, 0.5472], ["N", 0.6667, 0.8333, 0.5472], ["N", 0.5, 0.0, 0.5472], ["N", 0.6667, 0.3333, 0.5472], ["N", 0.8333, 0.6667, 0.5472], ["N", 0.8333, 0.1667, 0.5472], ["Ga", 0.0, 0.5, 0.504], ["Ga", 0.1667, 0.8333, 0.504], ["Ga", 0.0, 0.0, 0.504], ["Ga", 0.1667, 0.3333, 0.504], ["Ga", 0.3333, 0.6667, 0.504], ["Ga", 0.3333, 0.1667, 0.504], ["Ga", 0.5, 0.5, 0.504], ["Ga", 0.6667, 0.8333, 0.504], ["Ga", 0.5, 0.0, 0.504], ["Ga", 0.6667, 0.3333, 0.504], ["Ga", 0.8333, 0.6667, 0.504], ["Ga", 0.8333, 0.1667, 0.504], ["N", 0.1667, 0.6667, 0.4899], ["N", 0.3333, 1.0, 0.4899], ["N", 0.1667, 0.1667, 0.4899], ["N", 0.3333, 0.5, 0.4899], ["N", 0.5, 0.8333, 0.4899], ["N", 0.5, 0.3333, 0.4899], ["N", 0.6667, 0.6667, 0.4899], ["N", 0.8333, 1.0, 0.4899], ["N", 0.6667, 0.1667, 0.4899], ["N", 0.8333, 0.5, 0.4899], ["N", 0.0, 0.8333, 0.4899], ["N", 1.0, 0.3333, 0.4899], ["Ga", 0.1667, 0.6667, 0.4468], ["Ga", 0.3333, 1.0, 0.4468], ["Ga", 0.1667, 0.1667, 0.4468], ["Ga", 0.3333, 0.5, 0.4468], ["Ga", 0.5, 0.8333, 0.4468], ["Ga", 0.5, 0.3333, 0.4468], ["Ga", 0.6667, 0.6667, 0.4468], ["Ga", 0.8333, 1.0, 0.4468], ["Ga", 0.6667, 0.1667, 0.4468], ["Ga", 0.8333, 0.5, 0.4468], ["Ga", 0.0, 0.8333, 0.4468], ["Ga", 1.0, 0.3333, 0.4468], ["N", 0.0, 0.5, 0.4327], ["N", 0.1667, 0.8333, 0.4327], ["N", 0.0, 0.0, 0.4327], ["N", 0.1667, 0.3333, 0.4327], ["N", 0.3333, 0.6667, 0.4327], ["N", 0.3333, 0.1667, 0.4327], ["N", 0.5, 0.5, 0.4327], ["N", 0.6667, 0.8333, 0.4327], ["N", 0.5, 0.0, 0.4327], ["N", 0.6667, 0.3333, 0.4327], ["N", 0.8333, 0.6667, 0.4327], ["N", 0.8333, 0.1667, 0.4327], ["Ga", 0.0, 0.5, 0.3895], ["Ga", 0.1667, 0.8333, 0.3895], ["Ga", 0.0, 0.0, 0.3895], ["Ga", 0.1667, 0.3333, 0.3895], ["Ga", 0.3333, 0.6667, 0.3895], ["Ga", 0.3333, 0.1667, 0.3895], ["Ga", 0.5, 0.5, 0.3895], ["Ga", 0.6667, 0.8333, 0.3895], ["Ga", 0.5, 0.0, 0.3895], ["Ga", 0.6667, 0.3333, 0.3895], ["Ga", 0.8333, 0.6667, 0.3895], ["Ga", 0.8333, 0.1667, 0.3895], ["N", 0.1667, 0.6667, 0.3754], ["N", 0.3333, 1.0, 0.3754], ["N", 0.1667, 0.1667, 0.3754], ["N", 0.3333, 0.5, 0.3754], ["N", 0.5, 0.8333, 0.3754], ["N", 0.5, 0.3333, 0.3754], ["N", 0.6667, 0.6667, 0.3754], ["N", 0.8333, 1.0, 0.3754], ["N", 0.6667, 0.1667, 0.3754], ["N", 0.8333, 0.5, 0.3754], ["N", 0.0, 0.8333, 0.3754], ["N", 1.0, 0.3333, 0.3754], ["H", 0.3333, 1.0, 0.3529], ["H", 0.1667, 0.1667, 0.3529], ["H", 0.3333, 0.5, 0.3529], ["H", 0.5, 0.8333, 0.3529], ["H", 0.6667, 0.6667, 0.3529], ["H", 0.6667, 0.1667, 0.3529], ["H", 0.8333, 0.5, 0.3529], ["H", 0.0, 0.8333, 0.3529], ["H", 1.0, 0.3333, 0.3529], ["Ga", 0.0036, 0.5022, 0.0015], ["Ga", 0.1655, 0.8324, 0.0018], ["Ga", 0.0019, 0.9959, 0.9974], ["Ga", 0.1657, 0.3342, 0.0016], ["Ga", 0.3357, 0.6708, 0.9998], ["Ga", 0.3337, 0.1665, 0.9995], ["Ga", 0.4987, 0.4924, 0.9986], ["Ga", 0.6667, 0.8414, 0.9992], ["Ga", 0.4964, 0.0026, 0.9997], ["Ga", 0.6704, 0.3359, 0.0015], ["Ga", 0.8304, 0.6654, 0.0012], ["Ga", 0.834, 0.1721, 0.9994], ["N", 0.1694, 0.6674, 0.015], ["N", 0.33, 0.0005, 0.0148], ["N", 0.1653, 0.1652, 0.0132], ["N", 0.3365, 0.5025, 0.0132], ["N", 0.5001, 0.8361, 0.0142], ["N", 0.5011, 0.3315, 0.0148], ["N", 0.6621, 0.6685, 0.0126], ["N", 0.838, 0.0042, 0.0123], ["N", 0.6665, 0.167, 0.0146], ["N", 0.8367, 0.5028, 0.0149], ["N", 0.9982, 0.8322, 0.0146], ["N", 0.9991, 0.3336, 0.015], ["Ga", 0.1673, 0.6668, 0.0576], ["Ga", 0.3334, 0.0006, 0.0573], ["Ga", 0.1663, 0.1656, 0.0566], ["Ga", 0.3345, 0.501, 0.0567], ["Ga", 0.5, 0.8338, 0.057], ["Ga", 0.4999, 0.333, 0.0573], ["Ga", 0.6653, 0.667, 0.0564], ["Ga", 0.8346, 0.0009, 0.0562], ["Ga", 0.6665, 0.1664, 0.0572], ["Ga", 0.8339, 0.5005, 0.0576], ["Ga", 0.9999, 0.8338, 0.0573], ["Ga", 0.9993, 0.3328, 0.0576], ["N", 0.0, 0.5, 0.0714], ["N", 0.1667, 0.8333, 0.0714], ["N", 0.0, 0.0, 0.0714], ["N", 0.1667, 0.3333, 0.0714], ["N", 0.3333, 0.6667, 0.0714], ["N", 0.3333, 0.1667, 0.0714], ["N", 0.5, 0.5, 0.0714], ["N", 0.6667, 0.8333, 0.0714], ["N", 0.5, 0.0, 0.0714], ["N", 0.6667, 0.3333, 0.0714], ["N", 0.8333, 0.6667, 0.0714], ["N", 0.8333, 0.1667, 0.0714], ["Ga", 0.0, 0.5, 0.1145], ["Ga", 0.1667, 0.8333, 0.1145], ["Ga", 0.0, 0.0, 0.1145], ["Ga", 0.1667, 0.3333, 0.1145], ["Ga", 0.3333, 0.6667, 0.1145], ["Ga", 0.3333, 0.1667, 0.1145], ["Ga", 0.5, 0.5, 0.1145], ["Ga", 0.6667, 0.8333, 0.1145], ["Ga", 0.5, 0.0, 0.1145], ["Ga", 0.6667, 0.3333, 0.1145], ["Ga", 0.8333, 0.6667, 0.1145], ["Ga", 0.8333, 0.1667, 0.1145], ["N", 0.1667, 0.6667, 0.1286], ["N", 0.3333, 1.0, 0.1286], ["N", 0.1667, 0.1667, 0.1286], ["N", 0.3333, 0.5, 0.1286], ["N", 0.5, 0.8333, 0.1286], ["N", 0.5, 0.3333, 0.1286], ["N", 0.6667, 0.6667, 0.1286], ["N", 0.8333, 1.0, 0.1286], ["N", 0.6667, 0.1667, 0.1286], ["N", 0.8333, 0.5, 0.1286], ["N", 0.0, 0.8333, 0.1286], ["N", 1.0, 0.3333, 0.1286], ["Ga", 0.1667, 0.6667, 0.1718], ["Ga", 0.3333, 1.0, 0.1718], ["Ga", 0.1667, 0.1667, 0.1718], ["Ga", 0.3333, 0.5, 0.1718], ["Ga", 0.5, 0.8333, 0.1718], ["Ga", 0.5, 0.3333, 0.1718], ["Ga", 0.6667, 0.6667, 0.1718], ["Ga", 0.8333, 1.0, 0.1718], ["Ga", 0.6667, 0.1667, 0.1718], ["Ga", 0.8333, 0.5, 0.1718], ["Ga", 0.0, 0.8333, 0.1718], ["Ga", 1.0, 0.3333, 0.1718], ["N", 0.0, 0.5, 0.1859], ["N", 0.1667, 0.8333, 0.1859], ["N", 0.0, 0.0, 0.1859], ["N", 0.1667, 0.3333, 0.1859], ["N", 0.3333, 0.6667, 0.1859], ["N", 0.3333, 0.1667, 0.1859], ["N", 0.5, 0.5, 0.1859], ["N", 0.6667, 0.8333, 0.1859], ["N", 0.5, 0.0, 0.1859], ["N", 0.6667, 0.3333, 0.1859], ["N", 0.8333, 0.6667, 0.1859], ["N", 0.8333, 0.1667, 0.1859], ["Ga", 0.0, 0.5, 0.229], ["Ga", 0.1667, 0.8333, 0.229], ["Ga", 0.0, 0.0, 0.229], ["Ga", 0.1667, 0.3333, 0.229], ["Ga", 0.3333, 0.6667, 0.229], ["Ga", 0.3333, 0.1667, 0.229], ["Ga", 0.5, 0.5, 0.229], ["Ga", 0.6667, 0.8333, 0.229], ["Ga", 0.5, 0.0, 0.229], ["Ga", 0.6667, 0.3333, 0.229], ["Ga", 0.8333, 0.6667, 0.229], ["Ga", 0.8333, 0.1667, 0.229], ["N", 0.1667, 0.6667, 0.2431], ["N", 0.3333, 1.0, 0.2431], ["N", 0.1667, 0.1667, 0.2431], ["N", 0.3333, 0.5, 0.2431], ["N", 0.5, 0.8333, 0.2431], ["N", 0.5, 0.3333, 0.2431], ["N", 0.6667, 0.6667, 0.2431], ["N", 0.8333, 1.0, 0.2431], ["N", 0.6667, 0.1667, 0.2431], ["N", 0.8333, 0.5, 0.2431], ["N", 0.0, 0.8333, 0.2431], ["N", 1.0, 0.3333, 0.2431], ["H", 0.3333, 1.0, 0.2656], ["H", 0.1667, 0.1667, 0.2656], ["H", 0.3333, 0.5, 0.2656], ["H", 0.5, 0.8333, 0.2656], ["H", 0.6667, 0.6667, 0.2656], ["H", 0.6667, 0.1667, 0.2656], ["H", 0.8333, 0.5, 0.2656], ["H", 0.0, 0.8333, 0.2656], ["H", 1.0, 0.3333, 0.2656], ["O", 0.2706, 0.8188, 0.8503], ["Hf", 0.6426, 0.116, 0.872], ["O", 0.8145, 0.1628, 0.6571], ["O", 0.2445, 0.4797, 0.7739], ["La", 0.5555, 0.3014, 0.8071], ["O", 0.4639, 0.3741, 0.7173], ["O", 0.3248, 0.6795, 0.958], ["O", 0.5386, 0.8494, 0.7181], ["O", 0.0358, 0.5193, 0.661], ["O", 0.7288, 0.8212, 0.8233], ["O", 0.0775, 0.3199, 0.8231], ["Hf", 0.6923, 0.846, 0.7441], ["O", 0.0541, 0.909, 0.7736], ["N", 0.5261, 0.7951, 0.7826], ["La", 0.1568, 0.1856, 0.9276], ["Hf", 0.9799, 0.2962, 0.8635], ["O", 0.8887, 0.6853, 0.6573], ["O", 0.2529, 0.6733, 0.9033], ["O", 0.4915, 0.5086, 0.6587], ["Hf", 0.7667, 0.4919, 0.8732], ["O", 0.3589, 0.5603, 0.7142], ["O", 0.5486, 0.7039, 0.8853], ["O", 0.1183, 0.5873, 0.7136], ["Hf", 0.6568, 0.0296, 0.9365], ["O", 0.5832, 0.0787, 0.7961], ["O", 0.8094, 0.1164, 0.841], ["Hf", 0.4808, 0.3422, 0.6763], ["Hf", 0.2292, 0.9946, 0.7541], ["O", 0.7795, 0.5116, 0.789], ["O", 0.3881, 0.5924, 0.8322], ["La", 0.9576, 0.1436, 0.6942], ["O", 0.0073, 0.3661, 0.909], ["Hf", 0.3178, 0.3894, 0.7437], ["Hf", 0.3801, 0.9041, 0.8084], ["O", 0.6324, 0.4998, 0.8422], ["Hf", 0.186, 0.4991, 0.9336], ["O", 0.1631, 0.3455, 0.9614], ["O", 0.4854, 0.4721, 0.7758], ["La", 0.7001, 0.5136, 0.7432], ["Hf", 0.0889, 0.6739, 0.8781], ["N", 0.4809, 0.9989, 0.9588], ["La", 0.3066, 0.7079, 0.7464], ["O", 0.1563, 0.8148, 0.961], ["Hf", 0.8549, 0.3824, 0.9333], ["O", 0.1589, 0.8589, 0.904], ["O", 0.1016, 0.5173, 0.855], ["Hf", 0.5584, 0.6513, 0.8014], ["N", 0.6487, 0.3296, 0.6631], ["O", 0.4861, 0.1014, 0.7087], ["O", 0.5085, 0.4635, 0.9583], ["Hf", 0.3202, 0.9889, 0.681], ["O", 0.3367, 0.6491, 0.6602], ["O", 0.1429, 0.3251, 0.6586], ["O", 0.8888, 0.6711, 0.7124], ["La", 0.6296, 0.6683, 0.9311], ["Hf", 0.8335, 0.7986, 0.6844], ["Hf", 0.3232, 0.8498, 0.9352], ["O", 0.7716, 0.0676, 0.8978], ["O", 0.9307, 0.6524, 0.8523], ["Hf", 0.5157, 0.2994, 0.9344], ["N", 0.9211, 0.5706, 0.9082], ["O", 0.6557, 0.2286, 0.9127], ["O", 0.3601, 0.2188, 0.9013], ["La", 0.1308, 0.1454, 0.8061], ["O", 0.7252, 0.7199, 0.7706], ["O", 0.7629, 0.0345, 0.7657], ["Hf", 0.656, 0.1608, 0.6789], ["O", 0.2479, 0.1869, 0.7564], ["La", 0.4188, 0.4327, 0.8697], ["O", 0.5379, 0.9197, 0.8413], ["Hf", 0.1828, 0.4851, 0.6856], ["O", 0.0152, 0.4932, 0.9609], ["O", 0.6055, 0.2683, 0.7571], ["O", 0.8673, 0.9358, 0.7189], ["La", 0.9071, 0.7351, 0.8057], ["Hf", 0.6917, 0.9809, 0.8074], ["O", 0.0194, 0.9739, 0.9567], ["O", 0.49, 0.9936, 0.6579], ["O", 0.8254, 0.6709, 0.9609], ["Hf", 0.4259, 0.7778, 0.8739], ["O", 0.1847, 0.8256, 0.6564], ["Hf", 0.9846, 0.7879, 0.9352], ["O", 0.2207, 0.7052, 0.7958], ["O", 0.0556, 0.1744, 0.8776], ["O", 0.0424, 0.9622, 0.8385], ["O", 0.7529, 0.1688, 0.7161], ["O", 0.3862, 0.9429, 0.7602], ["La", 0.2727, 0.0451, 0.8629], ["O", 0.8003, 0.3318, 0.8635], ["O", 0.1407, 0.3282, 0.7175], ["O", 0.651, 0.683, 0.7119], ["Hf", 0.0454, 0.6881, 0.6887], ["O", 0.9832, 0.9801, 0.662], ["N", 0.6845, 0.8153, 0.6599], ["La", 0.8536, 0.9359, 0.8691], ["O", 0.6908, 0.3574, 0.961], ["O", 0.3004, 0.0263, 0.8037], ["Hf", 0.2013, 0.5268, 0.8144], ["O", 0.613, 0.464, 0.9033], ["O", 0.5094, 0.1553, 0.8508], ["Hf", 0.5167, 0.7076, 0.6852], ["O", 0.2937, 0.4379, 0.9104], ["O", 0.3242, 0.1572, 0.6603], ["O", 0.3277, 0.2581, 0.8331], ["N", 0.1883, 0.8827, 0.7141], ["O", 0.3427, 0.1808, 0.9591], ["N", 0.4881, 0.9406, 0.9011], ["Hf", 0.5978, 0.0966, 0.7483], ["O", 0.8549, 0.8052, 0.9074], ["O", 0.818, 0.1904, 0.9584], ["O", 0.6653, 0.8715, 0.9579]]}, "definitions": "The barrier for holes is the channel's valence edge less the insulator's, and that for electrons is the insulator's conduction edge less the channel's. By our own rule, the glass's valence edge passes over one filled level for every 20 anions, which in oxides usually puts it 0.2 to 0.7 eV under the highest, and with nitrogen can put it further. Its conduction edge passes over up to as many empty levels that are spread over fewer than ten atoms.", "run_times": ["r²SCAN and HSE06 on the channel's crystal (4 atoms): 11 s on 16 vCPUs (Intel Xeon).", "melt, quench and vibrations of the glass with PET-MAD, 6 runs (94 atoms): 1,290 to 2,328 s each on 4 vCPUs (AMD EPYC, Intel Xeon).", "r²SCAN relaxation of the glass in the DFT code, 6 runs (94 atoms): 141 to 1,200 s each on 16 vCPUs (AMD EPYC, Intel Xeon).", "levels of the glass in the DFT code, once with HSE06 and twice with dielectric-dependent PBE0, 6 runs (94 atoms): 397 to 1,052 s each on 16 vCPUs (AMD EPYC, Intel Xeon).", "melt and quench of the insulator on the channel with PET-MAD, 10 runs (279 atoms): 992 to 2,519 s each on 16 vCPUs (AMD EPYC, Intel Xeon).", "r²SCAN relaxation of the stack in the DFT code, 10 runs (369 atoms): 475 to 1,015 s each on 16 vCPUs (AMD EPYC, Intel Xeon)."]}